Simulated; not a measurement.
{"formula": "Cs2Rb3F5", "space_group": "C2/m", "property": "relaxed structure and formation energy", "method": {"name": "r²SCAN", "program": "dft", "known_error": "On oxides and halides in our tests, it missed measured formation enthalpies by 0.07 eV per atom and volumes by 1% on average. Its competing phases and elements may have used any of our builds. Put on one zero, their energies agreed within 0.13 meV per atom in nine of ten, but about one magnetic run in fifty ended in another state."}, "notes": ["A learned potential took the relaxation's first steps, and DFT finished it. No distortion of lower symmetry was looked for, except any that an order of spins or orbitals brings, so the crystal may be unstable against one.", "The hull is built from a list of measured and predicted phases of these elements, in the same method. Most of those were relaxed by a learned potential and then loosely by DFT, which in a few left the potential's cell as it was.", "A label such as Rb1 counts that element's sites, in the structure's order.", "The formation energy is relative to bcc Cs, bcc Rb and F₂ molecules.", "Our list of phases has no other structure of this formula, so none was compared.", "The gap of a halide in r²SCAN is typically 25 to 35% too narrow, by our tests."], "structure": {"cell": {"a": 14.486, "b": 4.036, "c": 10.413, "beta": 126.01}, "sites": [["Cs", "4i", 0.1748, 0, 0.7718], ["Rb", "2a", 0, 0, 0], ["Rb", "4i", 0.387, 0, 0.6249], ["F", "2d", 0, 0.5, 0.5], ["F", "4i", 0.2027, 0, 0.3071], ["F", "4i", 0.4056, 0, 0.0854]], "relaxed_in": "r²SCAN", "before_relaxation": {"source": "a calculated one from the Alexandria database", "space_group": "C2/m", "cell": {"a": 14.68, "b": 4.135, "c": 10.583, "beta": 126.01}, "sites": [["Cs", "4i", 0.178, 0, 0.774], ["Rb", "2a", 0, 0, 0], ["Rb", "4i", 0.3878, 0, 0.6249], ["F", "2d", 0, 0.5, 0.5], ["F", "4i", 0.2003, 0, 0.308], ["F", "4i", 0.4045, 0, 0.0848]]}}, "values": {"formation_energy_eV_per_atom": -2.831, "energy_above_hull_meV_per_atom": 34, "cohesive_energy_eV_per_atom": 3.63, "band_gap_eV": 5.97, "gap_is_direct": false, "least_direct_gap_eV": 6.02, "density_g_per_cm3": 4.16, "volume_Å3_per_atom": 24.62, "magnetic_order": "none", "dimensions_of_bonding": 3, "is_polar": false, "nearest_neighbours_Å": {"Rb–F": 2.62, "Cs–F": 3.0}, "neighbours": {"Cs": "7 F at 3.00 to 3.17 Å", "Rb1": "6 F (2 at 2.79 and 4 at 2.86 Å) [RbF₆ octahedron]", "Rb2": "5 F at 2.62 to 2.77 Å", "F1": "2 Rb at 2.62 Å (180° apart) and 4 Cs at 3.17 Å", "F2": "4 Rb (2 at 2.71, 1 at 2.77 and 1 at 2.79 Å) and 2 Cs at 3.10 Å", "F3": "3 Rb (1 at 2.73 and 2 at 2.86 Å) and 3 Cs (1 at 3.00 and 2 at 3.11 Å)"}, "shortest_distances_of_other_pairs_Å": {"Rb–Rb": 3.8}, "lowest_mixture_of_other_formulas": [{"formula": "RbF", "space_group": "Fm-3m", "share_of_atoms": 0.6, "formation_energy_eV_per_atom": -2.87, "structure_is_from": "the Materials Project"}, {"formula": "CsF", "space_group": "Fm-3m", "share_of_atoms": 0.4, "formation_energy_eV_per_atom": -2.856, "structure_is_from": "the Materials Project"}], "energy_above_that_mixture_meV_per_atom": 34}, "notes_on_the_results": {"notes": ["The relaxed crystal is itself among the listed phases, one from Alexandria.", "No moments survive from a start with parallel spins.", "The band gap is indirect, from the zone-boundary point k = (1, 0, 0) to Γ. The least direct gap lies at Γ. Here k is in the reciprocal axes of the conventional cell."]}, "run_times": {"relaxation_and_ground_state": ["The learned potential PET-MAD, first guess at the structure, which DFT may not use (10 atoms): 14 s on 4 vCPUs (AMD EPYC).", "r²SCAN single point, 2 runs (10 atoms): 10 s (180 k-points) and 12 s (40 k-points, spin-polarised) on 4 vCPUs (Intel Xeon).", "r²SCAN relaxation (10 atoms, 40 k-points, 4 steps): 17 s on 4 vCPUs (Intel Xeon).", "r²SCAN single point with band energies (10 atoms, 40 k-points, bands at 89 k-points): 10 s on 16 vCPUs (Intel Xeon).", "r²SCAN single point with band energies (10 atoms, 40 k-points, bands at 33 k-points): 7 s on 4 vCPUs (Intel Xeon).", "Together these used 6.7 vCPU-minutes."]}}